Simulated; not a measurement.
{"formula": "ZrNbFe4", "space_group": "P-3m1", "property": "magnetocrystalline anisotropy and orbital moments", "method": {"name": "r²SCAN with spin–orbit coupling, in the projected form, by second variation, summed by tetrahedra, without the spins' canting", "program": "dft", "known_error": "On 20 ferromagnetic metals in our tests, given their measured structures and orders, it had the measured easy direction for 16 and the anisotropy constant within a factor of two for 10, but another order can reverse its sign. r²SCAN has no unique form for spins that can tilt. On 60 random magnets with small cells, in the DFT code but with smearing, older PAW data and coarser k-meshes, the spin–orbit part in its multicollinear form, which we trust less, differed from the projected form's by a median of 21%, and had the other sign for 6."}, "notes": ["The anisotropy is for 0 K, and includes the dipolar energy. We haven't tested the orbital moments against measurements.", "An element's sites are numbered as they come in the structure.", "The remaining notes are on the crystal's structure and ground state.", "r²SCAN puts the magnetic metals Cr, Fe and Co too low in energy beside many of their compounds, so one that has been made can seem unstable, most of all where that element is among its competing phases.", "A non-collinear magnetic order, of which none was calculated, may be lower.", "r²SCAN can give a metal moments that are too large, or that the real one lacks, and can choose the wrong order."], "values": {"anisotropy_constant_MJ_per_m3": -0.76, "anisotropy_energy_meV_per_magnetic_atom": -0.1, "easy_plane_at_right_angles_to": "c", "direction_is_clear_of_the_k_point_error": true, "field_that_turns_it_out_of_the_plane_T": 1.7, "spin_magnetisation_T": 1.1, "orbital_moments_μB": {"spins along c": {"Zr": -0.015, "Nb": 0.008, "Fe1": 0.041, "Fe2": 0.043, "Fe3": 0.042}, "spins along a": {"Zr": -0.015, "Nb": 0.001, "Fe1": 0.044, "Fe2": 0.042, "Fe3": 0.043}}}, "structure": {"cell": {"a": 4.955, "c": 8.099}, "sites": [["Zr", "2d", "1/3", "2/3", 0.0657], ["Nb", "2d", "1/3", "2/3", 0.4477], ["Fe", "1a", 0, 0, 0], ["Fe", "1b", 0, 0, 0.5], ["Fe", "6i", 0.1678, 0.8322, 0.7457]], "relaxed_in": "r²SCAN", "starting_structure": "a calculated one from the Materials Project"}, "ground_state": {"method": "r²SCAN", "program": "dft", "energy_above_hull_meV_per_atom": 13, "magnetic_order": "ferrimagnetic"}, "notes_on_the_results": {"notes": ["Spin–orbit coupling is added to the collinear state by second variation. In r²SCAN the spin moments within atomic spheres are Zr −0.64, Nb −0.38, Fe1 2.60, Fe2 2.67, Fe3 2.56 μB. The magnetic atoms are taken to be those of Fe1, Fe2 and Fe3.", "The spins lie in the plane at right angles to c. Along c they cost 0.102 meV per magnetic atom more, so K = −0.76 MJ/m³, to within about 0.03 from the k-points and how they are summed.", "In meV per magnetic atom, the energy along a less that along c is made of −0.097 from spin–orbit coupling in second variation with smearing, −0.008 from removing the smearing and +0.002 from the dipolar fields between the atoms (without a sample's shape). Half the change in each element's spin–orbit energy is Zr −0.009, Nb −0.040, Fe −0.048. That splits what two elements cause together equally between them, and would add up to the first part if second order were exact.", "Orbital moments are means over a site's atoms, projected on orthogonalised (Löwdin) atomic orbitals, in second variation, and positive where parallel to the atom's spin.", "As a magnet it has no easy axis, and so no magnetic hardness.", "The dipolar part is summed over the spin density of the run without spin–orbit coupling. It leaves out each atom's field on itself, taking an atom to be all the points that lie nearest to it. With touching spheres as the atoms, it would be +0.003 meV per magnetic atom, in place of +0.002.", "In its projected form, r²SCAN sees the spin density only along the direction that is being tested, so a tilt of the spins away from that direction has no exchange field. Symmetry lets the spins cant when they lie along some of these directions. The projected form leaves out the energy of that canting, which can exceed the whole anisotropy, and reverse its sign.", "The finest k-mesh has 2,304 points. The directions' energies are summed on it by tetrahedra, which have no smearing but converge more slowly with the k-mesh. The density, the spin and orbital moments and the elements' shares have a Gaussian smearing of 0.1 eV. The PAW data and the cutoff, of 561 eV, are the defaults of the DFT code."]}, "run_times": {"this_property": ["r²SCAN single point (12 atoms, 288 k-points, spin-polarised): 27 s on 4 vCPUs (Intel Xeon).", "NumPy and SciPy, dipolar sum over the spin density: 6 s on 4 vCPUs (Intel Xeon).", "r²SCAN single point with force-theorem magnetic anisotropy, continued from the converged state (12 atoms, 288 k-points, 2,304-point k-mesh for the non-self-consistent bands, spin-polarised): 4.9 min on 4 vCPUs (Intel Xeon).", "Together these used 22 vCPU-minutes."]}}